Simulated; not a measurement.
{"formula": "ZnGeO3", "space_group": "R3c", "property": "lattice thermal conductivity", "of": {"temperature_K": 300}, "method": {"name": "the phonons' Boltzmann equation with three-phonon, four-phonon and isotope scattering, and wave-like tunnelling between branches, on forces from r²SCAN", "program": "The DFT code, phono3py 4.13 and FourPhonon 1.3, with our own scripts for the force constants", "known_error": "In our test of r²SCAN near 300 K on 44 crystals that are bonded in three dimensions, it lay typically 13% above single crystals' measured values and 50% above polycrystals', and one in ten was off by a factor of 2."}, "notes": ["The crystal is taken as perfectly ordered, and any mixing of its elements on one kind of site, as in a solid solution, would usually lower the conductivity, and greatly if their masses differ widely.", "The conductivity is a mean over directions, for the perfect lattice as it is at 0 K, whether or not that survives to this temperature.", "The force constants were fitted to the forces in 142 randomly displaced supercells, with Born charges found by perturbation theory with r²SCAN.", "The strongest bonds set the cubic forces' share, which says little of a loosely held atom.", "The carriers' medians are weighted by the heat that each mode carries, and that of the free path needn't be the product of the other two. These medians follow whichever modes still carry the heat, so more scattering can raise them.", "Branches are counted from the lowest at each wavevector.", "The phonons' mesh has 1,089 wavevectors, and a listed mode's share of the heat is that of all its equivalent wavevectors together. The modes nearest Γ also stand for the longer waves that the mesh misses, so their shares, and those of the lowest frequencies, depend on the mesh.", "Tunnelling between branches is in the conductivity, and is left out of the shares of the heat and of the medians. Tunnelling isn't calculated again for any figure in grains, with one isotope or without four-phonon scattering.", "The grains' walls are taken to scatter every phonon.", "Wavevectors q are in the reciprocal axes of the conventional cell.", "The remaining notes are on the crystal's structure and ground state.", "The gap of an oxide of Zn, Cd, In or tetravalent Sn in r²SCAN is often half the real one."], "structure": {"cell": {"a": 5.016, "c": 13.051}, "sites": [["Zn", "6a", 0, 0, 0], ["Ge", "6a", 0, 0, 0.2238], ["O", "18b", 0.0542, 0.345, 0.2967]], "relaxed_in": "r²SCAN", "starting_structure": "a calculated one from the Open Quantum Materials Database"}, "values": {"conductivity_W_per_m_K": 10, "conductivity_by_axis_W_per_m_K": {"a": 10, "b": 10, "c": 11}, "isotopically_pure_conductivity_W_per_m_K": 11, "conductivity_in_100_nm_grains_W_per_m_K": 6.2, "lattice_thermal_diffusivity_mm2_per_s": 3.2, "isochoric_heat_capacity_MJ_per_m3_K": 3.26, "heat_carriers": {"median_free_path_nm": 56, "median_speed_km_per_s": 3.9, "median_lifetime_ps": 13, "percent_of_heat_capacity_that_carries_half_the_heat": 0.44}, "frequency_below_which_heat_is_carried_cm-1": {"50%": 77, "90%": 239}, "percent_of_heat_by_frequency_cm-1": {"0 to 50": 22, "50 to 100": 43, "100 to 150": 14, "150 to 200": 5, "200 to 250": 7, "250 to 300": 2, "300 to 350": 3, "over 350": 4}, "percent_of_heat_by_branch": {"1": 16, "2": 29, "3": 30, "4": 4, "5": 1, "6": 1, "7 to 30": 19}, "modes_that_carry_the_most_heat": [{"branch": 3, "at": "q = (1/11, 0, 0)", "equivalent_wavevectors": 6, "frequency_cm-1": 56, "speed_km_per_s": 7.9, "lifetime_ps": 40, "percent_of_heat": 9.7}, {"branch": 3, "at": "q = (0, 0, 1/3)", "equivalent_wavevectors": 2, "frequency_cm-1": 62, "speed_km_per_s": 7.0, "lifetime_ps": 70, "percent_of_heat": 6.4}, {"branch": 2, "at": "q = (1/11, 0, 0)", "equivalent_wavevectors": 6, "frequency_cm-1": 30, "speed_km_per_s": 4.3, "lifetime_ps": 68, "percent_of_heat": 4.9}, {"branch": 2, "at": "q = (1/11, 0, 1/3)", "equivalent_wavevectors": 6, "frequency_cm-1": 48, "speed_km_per_s": 4.2, "lifetime_ps": 60, "percent_of_heat": 4.3}, {"branch": 2, "at": "q = (0, 1/11, 1/3)", "equivalent_wavevectors": 6, "frequency_cm-1": 47, "speed_km_per_s": 4.0, "lifetime_ps": 54, "percent_of_heat": 3.5}, {"branch": 1, "at": "q = (1/11, 0, 0)", "equivalent_wavevectors": 6, "frequency_cm-1": 28, "speed_km_per_s": 3.8, "lifetime_ps": 54, "percent_of_heat": 3.1}, {"branch": 3, "at": "q = (1/11, 0, 1/3)", "equivalent_wavevectors": 6, "frequency_cm-1": 80, "speed_km_per_s": 6.8, "lifetime_ps": 15, "percent_of_heat": 2.9}, {"branch": 3, "at": "q = (0, 1/11, 1/3)", "equivalent_wavevectors": 6, "frequency_cm-1": 78, "speed_km_per_s": 6.6, "lifetime_ps": 13, "percent_of_heat": 2.4}], "heat_capacity_weighted_anharmonic_linewidth_percent_of_frequency": 2.2, "cubic_forces_at_classical_thermal_displacements_percent_of_harmonic": 13, "four_phonon_percent_of_heat_carrying_phonons_scattering": 8, "tunnelling_percent_of_conductivity": 5}, "ground_state": {"method": "r²SCAN", "program": "dft", "energy_above_hull_meV_per_atom": 81, "magnetic_order": "none"}, "notes_on_the_results": {"notes": ["The conductivity would be 10% higher without four-phonon scattering, and unchanged in the relaxation-time approximation.", "Our own correction for the longest sound waves, which phono3py's mesh samples poorly, gives 16% of the conductivity.", "A separate calculation of its harmonic spectrum, by frozen waves, found no imaginary mode at its own wavevectors.", "The remaining notes are on the crystal's structure and ground state.", "Another structure of this formula, one from the Materials Project in space group R-3, lies 65 meV per atom below the crystal."]}, "run_times": {"this_property": ["Drawing of randomly displaced supercells: 2 s on 4 vCPUs (AMD EPYC).", "r²SCAN single point, 112 runs: from 8 s (30 atoms, 9 k-points) to 22 s (50 atoms, 9 k-points) on 4 vCPUs, summing to 29 min.", "r²SCAN single point, 34 runs (50 atoms, 12 k-points): 5 to 11 s each on 16 vCPUs (AMD EPYC), summing to 4.9 min.", "r²SCAN DFPT permittivity and Born charges with their ground state (10 atoms, 162 k-points, further k-points of its own for the field's response): 9 s on 16 vCPUs (AMD EPYC).", "phono3py and FourPhonon, phonon Boltzmann transport with three-phonon scattering and randomly sampled four-phonon processes, after a fit of force constants to given forces (10 atoms, 1,089 three-phonon q-points): 6.0 min on 16 vCPUs (AMD EPYC).", "Together these used 4.9 vCPU-hours."]}}